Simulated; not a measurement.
{"material": "amorphous P₁O₂.₁₄N₀.₂₄ on 4H-SiC", "family": "amorphous insulators on GaN and silicon carbide", "design": {"channel": "4H-SiC", "host": "P", "guest": null, "share": 0.4, "nitrogen": 0.1}, "what": "one cell of amorphous P₁O₂.₁₄N₀.₂₄", "formula": "N8O73P34", "method": "Quenched from the melt with the learned potential PET-MAD, which also gave the vibrations, and relaxed with its cell in r²SCAN (our DFT code). The gap with vibrations is from one snapshot, so its difference from the gap at rest is noisy. A gap is at Γ. It passes over one filled level for every 20 anions, and up to as many empty ones that are spread over fewer than ten atoms. The optical permittivity is from r²SCAN in VASP.", "check_against_measurements": {"summary": "Barriers for holes were compared with 18 photoemission values from three groups, mostly of simple oxides on GaN. A change of insulator within one group's values was 0.63 eV off, against 1.03 eV for predicting no change, but among the metal oxides alone it was hardly better than predicting no change. Barriers for electrons failed the same check (1.6 eV off, no better than no change), and oxynitrides, the interface's own dipole and the other properties are unchecked.", "properties": {"barrier for holes": {"bar": "missed, with an error in a change of 0.63 eV, where 0.5 was allowed and predicting no change gives 1.03", "least_change_taken_as_resolved": "0.65 eV"}}, "failed": {"barrier for electrons": "an error in a change of 1.63 eV, against a bar of 0.50 and 1.60 for predicting no change"}}, "known_limit": "Against 12 measured cases on GaN and SiC, ten of this method's conduction edges were within about 0.8 eV, as often high as low. MgO's was about 3 eV too low, and that of an oxide of Al and Ti 1.5 eV too high. So a change in the barrier for electrons between insulators was no better than predicting none.", "caveats": ["By our own rule, a cell is partly crystallised if its cations' strongest Bragg peak is over half a perfect crystal's. Glassy ones have 0.15 to 0.4 of it, and some lie between.", "The hybrid's gaps of these glasses can miss those of real films by about 2 eV either way. Silica's is 9.9 eV against a measured 8.9 (Afanas'ev and Stesmans, 2000), and MgO's barriers on GaN are 2.3 eV for holes and 0.1 for electrons, against a measured 1.2 and 2.8 (Supardan and colleagues, 2019)."], "quench_ps": 13.8, "partly_crystallised": false, "density_g_cm3": 1.948, "optical_permittivity_zz": 2.088, "gap_ev": {"r2scan": 4.479, "hse06": 5.592, "dielectric_dependent_pbe0": 8.833, "dielectric_dependent_pbe0_with_vibrations": 8.527}, "cations": {"P": {"anions_around": 4.029, "median_bond_angstrom": 1.584}}, "largest_force_left_ev_angstrom": 0.053, "structure_from_learned_potential": {"lattice_angstrom": [[13.148, 0.0, 0.0], [0.0, 13.148, 0.0], [0.0, 0.0, 13.148]], "sites_fractional": [["O", 0.0027, 0.2284, 0.5583], ["O", 0.2665, 0.3726, 0.2574], ["O", 0.6034, 0.4292, 0.6467], ["O", 0.8313, 0.6342, 0.0926], ["P", 0.677, 0.0795, 0.4053], ["O", 0.6332, 0.0485, 0.0762], ["O", 0.0485, 0.6337, 0.5599], ["P", 0.6477, 0.4439, 0.9442], ["P", 0.6206, 0.006, 0.788], ["P", 0.0142, 0.1753, 0.4463], ["N", 0.1336, 0.8505, 0.0949], ["P", 0.2996, 0.4114, 0.1599], ["P", 0.5562, 0.4895, 0.5504], ["O", 0.7486, 0.1756, 0.9988], ["P", 0.9746, 0.7468, 0.3246], ["O", 0.8773, 0.7653, 0.5994], ["P", 0.9622, 0.3877, 0.9533], ["O", 0.8278, 0.3285, 0.5581], ["P", 0.6753, 0.9183, 0.3242], ["P", 0.9169, 0.8337, 0.5216], ["O", 0.9152, 0.9801, 0.9122], ["O", 0.89, 0.1723, 0.4424], ["O", 0.7372, 0.4111, 0.379], ["O", 0.8369, 0.1454, 0.623], ["P", 0.82, 0.6248, 0.2193], ["P", 0.0028, 0.1055, 0.1315], ["O", 0.5424, 0.449, 0.9849], ["O", 0.9305, 0.6564, 0.2533], ["O", 0.0946, 0.467, 0.6516], ["N", 0.6555, 0.0259, 0.9066], ["O", 0.2999, 0.7856, 0.1902], ["P", 0.1058, 0.7206, 0.4916], ["O", 0.0357, 0.2666, 0.3693], ["O", 0.3865, 0.5758, 0.0132], ["O", 0.1925, 0.3084, 0.8814], ["O", 0.8966, 0.063, 0.089], ["O", 0.6636, 0.9088, 0.214], ["P", 0.7897, 0.2636, 0.9257], ["N", 0.2668, 0.649, 0.8964], ["O", 0.1537, 0.6415, 0.7195], ["O", 0.558, 0.4042, 0.4608], ["O", 0.3867, 0.8085, 0.8287], ["O", 0.9599, 0.1743, 0.2235], ["O", 0.5475, 0.5854, 0.1172], ["P", 0.5442, 0.197, 0.6909], ["O", 0.8202, 0.5039, 0.2313], ["O", 0.7218, 0.0362, 0.7204], ["O", 0.8958, 0.7727, 0.4055], ["N", 0.9669, 0.4504, 0.8521], ["N", 0.4181, 0.4223, 0.1355], ["O", 0.5571, 0.1998, 0.9659], ["O", 0.041, 0.3563, 0.1976], ["P", 0.0704, 0.5737, 0.6582], ["O", 0.7746, 0.9252, 0.0345], ["O", 0.8937, 0.4693, 0.0312], ["O", 0.5811, 0.9074, 0.7628], ["O", 0.2028, 0.6705, 0.0658], ["O", 0.8717, 0.613, 0.904], ["O", 0.5948, 0.8561, 0.0076], ["O", 0.2116, 0.4885, 0.9517], ["P", 0.6342, 0.4736, 0.3932], ["P", 0.5502, 0.4098, 0.7526], ["O", 0.6542, 0.1933, 0.637], ["P", 0.9755, 0.5687, 0.8431], ["O", 0.6441, 0.4469, 0.8259], ["O", 0.9194, 0.4829, 0.3975], ["O", 0.6522, 0.543, 0.4948], ["O", 0.7599, 0.0179, 0.3469], ["O", 0.0657, 0.3824, 0.0086], ["N", 0.0618, 0.6345, 0.8928], ["O", 0.2147, 0.7188, 0.5009], ["O", 0.0455, 0.8188, 0.5161], ["O", 0.2454, 0.3401, 0.0679], ["P", 0.3016, 0.7745, 0.8886], ["P", 0.4704, 0.5141, 0.0842], ["P", 0.7278, 0.1012, 0.6232], ["P", 0.6375, 0.1269, 0.9837], ["O", 0.9452, 0.8818, 0.0815], ["O", 0.4668, 0.5481, 0.5737], ["P", 0.185, 0.3699, 0.9718], ["P", 0.2347, 0.7861, 0.1015], ["O", 0.6721, 0.1899, 0.4063], ["P", 0.9852, 0.2872, 0.2615], ["O", 0.5884, 0.0075, 0.3745], ["P", 0.8806, 0.2328, 0.5489], ["O", 0.25, 0.5182, 0.1263], ["O", 0.549, 0.1028, 0.7655], ["O", 0.4591, 0.2038, 0.6225], ["P", 0.8867, 0.9646, 0.0172], ["O", 0.8713, 0.3273, 0.2859], ["O", 0.6991, 0.0419, 0.5296], ["P", 0.1594, 0.6729, 0.8359], ["O", 0.9674, 0.5964, 0.7268], ["N", 0.0107, 0.8357, 0.2592], ["O", 0.7142, 0.3549, 0.9781], ["O", 0.4537, 0.4551, 0.7776], ["O", 0.5591, 0.2903, 0.7659], ["O", 0.7355, 0.6833, 0.2552], ["O", 0.6888, 0.8389, 0.4004], ["P", 0.83, 0.562, 0.0017], ["O", 0.8995, 0.9426, 0.5084], ["O", 0.0469, 0.0073, 0.1852], ["O", 0.7156, 0.5397, 0.9768], ["P", 0.8444, 0.4361, 0.3322], ["P", 0.6581, 0.9449, 0.0121], ["P", 0.2653, 0.5779, 0.0169], ["O", 0.0697, 0.157, 0.0614], ["O", 0.5971, 0.5183, 0.3006], ["O", 0.7612, 0.248, 0.8197], ["O", 0.0778, 0.0872, 0.4341], ["O", 0.0638, 0.6882, 0.3799], ["N", 0.9008, 0.2875, 0.9615], ["O", 0.2958, 0.8203, 0.9982], ["O", 0.1863, 0.7906, 0.8337], ["P", 0.0424, 0.8866, 0.1579]]}, "structure_after_r2scan": {"lattice_angstrom": [[12.591, -0.625, -0.492], [-0.625, 12.267, -0.573], [-0.492, -0.573, 12.958]], "sites_fractional": [["O", 0.0121, 0.2567, 0.5905], ["O", 0.3118, 0.361, 0.2574], ["O", 0.5708, 0.41, 0.6013], ["O", 0.8196, 0.6534, 0.1002], ["P", 0.6762, 0.0386, 0.3658], ["O", 0.6268, 0.9948, 0.0471], ["O", 0.0574, 0.6782, 0.5885], ["P", 0.6327, 0.4364, 0.9085], ["P", 0.5933, 0.9644, 0.7369], ["P", 0.0374, 0.2124, 0.4738], ["N", 0.1642, 0.865, 0.1378], ["P", 0.324, 0.4041, 0.1582], ["P", 0.5069, 0.3859, 0.4864], ["O", 0.7247, 0.1493, 0.9756], ["P", 0.9931, 0.7901, 0.3486], ["O", 0.8719, 0.798, 0.612], ["P", 0.9467, 0.3979, 0.954], ["O", 0.8343, 0.3529, 0.5625], ["P", 0.5944, 0.8669, 0.2906], ["P", 0.9208, 0.8736, 0.5448], ["O", 0.8591, 0.9552, 0.9561], ["O", 0.908, 0.1929, 0.4457], ["O", 0.7429, 0.4335, 0.3916], ["O", 0.8259, 0.1591, 0.6136], ["P", 0.8217, 0.6482, 0.227], ["P", 0.0208, 0.1369, 0.151], ["O", 0.5264, 0.4575, 0.9474], ["O", 0.9425, 0.694, 0.2604], ["O", 0.0757, 0.4833, 0.6374], ["N", 0.6356, 0.982, 0.8522], ["O", 0.3549, 0.8582, 0.2385], ["P", 0.1202, 0.7751, 0.5335], ["O", 0.0638, 0.3217, 0.4153], ["O", 0.4274, 0.5978, 0.0436], ["O", 0.1579, 0.319, 0.8776], ["O", 0.9044, 0.0711, 0.1348], ["O", 0.5905, 0.8598, 0.1684], ["P", 0.762, 0.2415, 0.9075], ["N", 0.2972, 0.6777, 0.935], ["O", 0.1744, 0.6518, 0.7477], ["O", 0.5807, 0.3001, 0.4295], ["O", 0.4347, 0.8516, 0.8845], ["O", 0.0036, 0.2158, 0.2504], ["O", 0.6075, 0.5495, 0.119], ["P", 0.5087, 0.1548, 0.6394], ["O", 0.8199, 0.5214, 0.2402], ["O", 0.7044, 0.0134, 0.6775], ["O", 0.9054, 0.8082, 0.4212], ["N", 0.9559, 0.464, 0.8559], ["N", 0.4328, 0.4021, 0.1048], ["O", 0.5214, 0.1265, 0.9496], ["O", 0.0781, 0.4227, 0.2496], ["P", 0.0714, 0.5972, 0.6714], ["O", 0.7783, 0.9058, 0.1245], ["O", 0.8843, 0.4841, 0.034], ["O", 0.5506, 0.863, 0.6773], ["O", 0.261, 0.6964, 0.117], ["O", 0.8844, 0.6449, 0.9202], ["O", 0.6443, 0.7851, 0.9939], ["O", 0.2262, 0.5048, 0.973], ["P", 0.6228, 0.3877, 0.3514], ["P", 0.5157, 0.3919, 0.7059], ["O", 0.6308, 0.1783, 0.6055], ["P", 0.9814, 0.5914, 0.8585], ["O", 0.6223, 0.4285, 0.7886], ["O", 0.9231, 0.547, 0.4204], ["O", 0.5563, 0.476, 0.4145], ["O", 0.7177, 0.9246, 0.3264], ["O", 0.056, 0.4052, 0.0212], ["N", 0.0826, 0.659, 0.9188], ["O", 0.2341, 0.7884, 0.5582], ["O", 0.0546, 0.8736, 0.5576], ["O", 0.2322, 0.3377, 0.0708], ["P", 0.341, 0.8134, 0.9333], ["P", 0.5024, 0.5013, 0.0731], ["P", 0.7141, 0.0942, 0.5981], ["P", 0.6127, 0.0631, 0.9453], ["O", 0.9708, 0.8887, 0.1052], ["O", 0.3935, 0.3643, 0.4908], ["P", 0.171, 0.3808, 0.9783], ["P", 0.2802, 0.8285, 0.1477], ["O", 0.7168, 0.1431, 0.3336], ["P", 0.0202, 0.3394, 0.3009], ["O", 0.5564, 0.9874, 0.329], ["P", 0.8863, 0.2535, 0.5564], ["O", 0.2907, 0.5263, 0.151], ["O", 0.5178, 0.0655, 0.7145], ["O", 0.4314, 0.1402, 0.5506], ["P", 0.8763, 0.955, 0.0672], ["O", 0.8955, 0.3595, 0.3095], ["O", 0.6888, 0.0321, 0.489], ["P", 0.1864, 0.6952, 0.8671], ["O", 0.9728, 0.622, 0.7429], ["N", 0.0382, 0.8908, 0.2975], ["O", 0.6843, 0.3427, 0.9525], ["O", 0.4264, 0.4505, 0.7308], ["O", 0.5043, 0.2642, 0.7153], ["O", 0.7408, 0.7088, 0.2691], ["O", 0.5497, 0.7723, 0.3357], ["P", 0.8257, 0.5799, 1.0], ["O", 0.9005, 0.9872, 0.5332], ["O", 0.0912, 0.0497, 0.1961], ["O", 0.7149, 0.5435, 0.9408], ["P", 0.8523, 0.4711, 0.3492], ["P", 0.6569, 0.8787, 0.071], ["P", 0.3014, 0.5972, 0.0498], ["O", 0.0594, 0.1865, 0.0627], ["O", 0.6081, 0.3585, 0.2412], ["O", 0.7316, 0.223, 0.7963], ["O", 0.1069, 0.1282, 0.4561], ["O", 0.0824, 0.736, 0.4121], ["N", 0.8798, 0.2865, 0.9512], ["O", 0.3358, 0.8682, 0.0459], ["O", 0.2244, 0.8229, 0.8677], ["P", 0.0741, 0.9176, 0.1891]]}, "run_times": ["r²SCAN and HSE06 on the channel's crystal in our DFT code (8 atoms): 8 s on 16 vCPUs (Intel Xeon).", "melt, quench and vibrations of the glass with PET-MAD, 6 runs (115 atoms): 1,892 to 2,780 s each on 4 vCPUs (AMD EPYC).", "r²SCAN relaxation of the glass in our DFT code, 4 runs (115 atoms): 360 to 850 s each on 16 vCPUs (AMD EPYC, Intel Xeon).", "levels of the glass in our DFT code, once with HSE06 and twice with dielectric-dependent PBE0, 4 runs (115 atoms): 270 to 405 s each on 16 vCPUs (AMD EPYC).", "r²SCAN relaxation of the glass in our DFT code, with no result, 2 runs: 661 to 1,967 s each on 16 vCPUs (AMD EPYC).", "melt and quench of the insulator on the channel with PET-MAD, 10 runs (284 atoms): 868 to 2,137 s each on 16 vCPUs (AMD EPYC, Intel Xeon).", "r²SCAN relaxation of the stack in our DFT code, 10 runs (380 atoms): 439 to 1,037 s each on 16 vCPUs (Intel Xeon)."]}